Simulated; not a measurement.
{"formula": "Li4Mn3Sb(PO4)4", "space_group": "P1", "property": "orbital make-up of the electronic states", "method": {"name": "r²SCAN+U (U = 1.7 eV on Mn), with Löwdin's projections of the states", "program": "our DFT code", "known_error": "In our tests on eleven compounds of Cr to Ni, VASP's U, which acts on other orbitals than our DFT code's, gave the d states 1 to 9 points more of the valence edge, in one made the lowest empty state another band's, and moved the d states' centre up by up to 0.4 eV and the anion's p down by up to 0.6 in the five where those were compared, while another choice of orbitals often changes a share by 10 to 60% of itself."}, "notes": ["Our DFT code projects the states on free atoms' orbitals, made orthogonal by Löwdin's method, and our own script averages over energy, so counts and shares are approximate.", "A shell's centre is the mean energy of the middle 80% of its filled states, over all its element's atoms, and its marks are the means around their 10% and 90% points. Its count includes its share of the bonds, so a formally empty shell has one too.", "What a shell has below the lowest energy that is counted, as in the 2s bands of N, O and F, is left out, so its count can be short.", "Energies are from the valence-band top, and states are counted down to −12 eV, or −17 for Sb 5s. A shell may have gaps between its marks, so its centre is a mean and needn't be a level. Weight in a distant band can pull a mark far out, and the centre too.", "The U lowers the filled states of the shell that it acts on and raises the empty ones, so these figures depend on its size.", "The shares of the highest filled and the lowest empty state are means over any states that are degenerate with them. Those within 0.3 eV can differ, since a flatter band nearby can outweigh that state.", "The rest of the states lies in shells that aren't named, such as most elements' outer s, or in no orbital, as between the atoms. Most metals' empty p shells aren't projected on, so their neighbours' counts and shares take in part of that weight.", "These states are calculated without spin–orbit coupling, which would split Sb 5p.", "The remaining notes are on the crystal's structure and ground state.", "In our tests on oxides of divalent Mn or Ni, the gap in r²SCAN with a U was mostly too narrow, by up to 1.8 eV.", "r²SCAN+U can choose the wrong magnetic order, or give one to a crystal that really has none."], "caution": "The crystal's structure or ground state is in some doubt; see the notes after the results.", "values": {"filled_shells": {"Mn 3d": {"electrons_per_atom": 5.2, "centre_eV": -3.03, "lower_mark_eV": -5.7, "upper_mark_eV": -1.2}, "Sb 5s": {"electrons_per_atom": 1.8, "centre_eV": -7.62, "lower_mark_eV": -10.8, "upper_mark_eV": -2.3}, "Sb 5p": {"electrons_per_atom": 1.9, "centre_eV": -3.38, "lower_mark_eV": -8.0, "upper_mark_eV": -0.1}, "P 3p": {"electrons_per_atom": 1.1, "centre_eV": -7.01, "lower_mark_eV": -7.8, "upper_mark_eV": -4.6}, "O 2p": {"electrons_per_atom": 5.1, "centre_eV": -4.78, "lower_mark_eV": -8.0, "upper_mark_eV": -2.4}}, "shares_within_0.3_eV_of_the_valence_band_top_percent": {"Sb 5p": 68, "O 2p": 19, "Mn 3d": 5, "Sb 5s": 1, "P 3p": 1, "the rest": 5}, "shares_within_0.3_eV_of_the_conduction_band_bottom_percent": {"Sb 5p": 73, "O 2p": 12, "Mn 3d": 5, "P 3p": 1, "Sb 5s": 1, "the rest": 8}, "shares_of_the_highest_filled_state_percent": {"Sb 5p": 67, "O 2p": 21, "Mn 3d": 5, "Sb 5s": 2, "P 3p": 1, "the rest": 5}, "shares_of_the_lowest_empty_state_percent": {"Sb 5p": 70, "O 2p": 13, "Mn 3d": 5, "P 3p": 1, "Sb 5s": 1, "the rest": 10}, "other_spins_edge_below_the_valence_band_top_eV": 0.88, "other_spins_edge_above_the_conduction_band_bottom_eV": 1.2, "top_and_bottom_have_opposite_spins": true}, "structure": {"cell": {"a": 4.801, "b": 6.106, "c": 11.2, "alpha": 97.69, "beta": 97.7, "gamma": 90.26}, "sites": [["Li", "1a", 0, 0, 0], ["Li", "1a", 0.0168, 0.5265, 0.0198], ["Li", "1a", 0.6262, 0.6225, 0.4966], ["Li", "1a", 0.6908, 0.1115, 0.4679], ["Mn", "1a", 0.1265, 0.3301, 0.276], ["Mn", "1a", 0.1875, 0.9349, 0.6798], ["Mn", "1a", 0.6058, 0.8139, 0.2139], ["Sb", "1a", 0.5836, 0.3199, 0.7787], ["P", "1a", 0.0657, 0.413, 0.5718], ["P", "1a", 0.2269, 0.8632, 0.3942], ["P", "1a", 0.4072, 0.7474, 0.9285], ["P", "1a", 0.634, 0.2878, 0.099], ["O", "1a", 0.2558, 0.9241, 0.8597], ["O", "1a", 0.2944, 0.5133, 0.8593], ["O", "1a", 0.2972, 0.7709, 0.0531], ["O", "1a", 0.3188, 0.2909, 0.1016], ["O", "1a", 0.3367, 0.6442, 0.3315], ["O", "1a", 0.3463, 0.0474, 0.3305], ["O", "1a", 0.3855, 0.8949, 0.5258], ["O", "1a", 0.3904, 0.4189, 0.5873], ["O", "1a", 0.7242, 0.7544, 0.9404], ["O", "1a", 0.726, 0.2557, 0.9697], ["O", "1a", 0.7833, 0.1034, 0.1645], ["O", "1a", 0.788, 0.5051, 0.1645], ["O", "1a", 0.9088, 0.8669, 0.3883], ["O", "1a", 0.9262, 0.3723, 0.4379], ["O", "1a", 0.9547, 0.6333, 0.6279], ["O", "1a", 0.9641, 0.211, 0.6282]], "relaxed_in": "r²SCAN+U (U = 1.7 eV on Mn)", "starting_structure": "a calculated one from the Alexandria database"}, "ground_state": {"method": "r²SCAN+U", "program": "our DFT code", "energy_above_hull_meV_per_atom": 74, "magnetic_order": "ferrimagnetic"}, "notes_on_the_results": {"notes": ["The remaining notes are on the crystal's structure and ground state.", "The crystal's relaxation began in space group Pm with 28 atoms in the primitive cell, and didn't keep that symmetry."]}, "run_times": {"this_property": ["Our DFT code, r²SCAN+U single point with density of states (56 atoms, 48 k-points, 320-point k-mesh for the density of states, spin-polarised): 30 min on 16 vCPUs (Intel Xeon)."]}}